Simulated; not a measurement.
{"formula": "Al2Ge2O7", "space_group": "C2/c", "property": "point defect", "of": {"defect": "F on O's site", "site": ["O", "4e", 0, 0.6657, 0.25]}, "method": {"name": "HSE06 supercell at one k-point, with the atoms held where r²SCAN left them after a search in PBEsol, and corrected for its size", "program": "VASP 6.6.1, with our DFT code for the band gap and the permittivities, and pydefect 0.10.1 for the correction", "known_error": "Twenty donors' levels were 0.13 eV from measured ones on average, but the eight deeper than 0.1 eV were 0.3 off and the worst 1.2."}, "notes": ["Only the nearest neighbours are listed, so longer bonds may be left out.", "The remaining notes are on the crystal's structure and ground state.", "The gap in r²SCAN is typically 20 to 30% too narrow, by our tests."], "caution": "Some of these results are doubtful; see the notes after them.", "structure": {"cell": {"a": 7.159, "b": 7.742, "c": 9.716, "beta": 110.5}, "sites": [["Al", "8f", 0.1706, 0.0769, 0.4788], ["Ge", "8f", 0.2406, 0.2518, 0.7945], ["O", "4e", 0, 0.6657, 0.25], ["O", "8f", 0.1008, 0.0831, 0.1026], ["O", "8f", 0.2111, 0.2723, 0.3714], ["O", "8f", 0.2135, 0.4314, 0.1016]], "relaxed_in": "r²SCAN", "starting_structure": "a measured one from the Crystallography Open Database"}, "values": {"host_band_gap_eV": 5.62, "stable_charges": [1, -1], "transition_levels": [{"charges": "+1/-1", "above_valence_band_eV": 3.91, "below_conduction_band_eV": 1.71}]}, "ground_state": {"method": "r²SCAN", "program": "our DFT code", "energy_above_hull_meV_per_atom": 28, "magnetic_order": "none"}, "notes_on_the_results": {"notes": ["Charges from +1 to −1 were calculated, in a supercell of 88 atoms whose images lie 9.8 Å apart. There, at one mean-value k-point, away from Γ, VASP relaxed eleven defect structures with PBEsol, and then, with r²SCAN, the best at each charge that the defect held. A relaxation stops, often at its first step in the second functional, once it is predicted to gain under 4 meV more in the first or 8 meV in the second, and that gain is counted. One that runs out of steps may have up to 50 meV left. The size correction (after Kumagai and Oba) uses a static permittivity of 6.1 to 9.1 by axis. Of three sites it is on the one that is lowest at a charge of +1, by 0.15 and 0.18 eV in PBEsol. Its other charges were started only there, and on another site its levels may differ. Of the four sites that O has, only three were calculated.", "VASP then ran HSE06 on three of the defect's structures and on the perfect cell, with the atoms held. Those are the states that were stable in r²SCAN or might become so, and the hybrid hasn't tested any other charge. The valence-band top is the perfect cell's highest level, moved by r²SCAN's step from its k-point to the true top, and the gap of 5.6 eV is HSE06's by our DFT code.", "As the Fermi level rises through the gap, the defect's charge goes from +1 to −1. (+1/−1) lies 3.91 eV above the valence-band top and 1.71 eV below the conduction-band bottom. It takes more than one electron at once (negative U), and there the charge 0 lies 0.50 eV higher.", "Counting from the valence-band top, the study from r²SCAN's energies, in the same gap, has (+1/−1) at 3.86 eV.", "At a charge of +1, it has 2 Ge at 1.91 Å, where O had 2 Ge at 1.74 Å. At a charge of −1, it has 1 Al at 1.93 Å, 1 Ge at 2.04 Å and 1 O at 2.32 Å, where O had 2 Ge at 1.74 Å (of which 1 Ge is now 2.60 Å away), and lies 1.5 Å off the site.", "HSE06 often makes so wide a gap too narrow, by a few tenths of an eV or, in the widest, by over 2 eV, so levels may lie further from one edge or both than is given, and one just inside the true gap may be missed."]}, "run_times": {"this_property": ["Our DFT code, r²SCAN single point (22 atoms, 45 k-points): 7 s on 4 vCPUs (AMD EPYC 9R45).", "Our DFT code, HSE06 single point with band energies (22 atoms, 30 k-points, bands at 1 k-point): 48 s on 16 vCPUs (AMD EPYC).", "Our DFT code, r²SCAN single point with band energies (22 atoms, 75 k-points, bands at 4 k-points): 14 s on 4 vCPUs (AMD EPYC).", "Our DFT code, r²SCAN DFPT Γ-point phonons, permittivity and Born charges with their ground state (22 atoms, 45 k-points, further k-points of its own for the field's response): 35 s on 16 vCPUs (AMD EPYC).", "pydefect, finite-size charge corrections, 12 runs: 2 to 3 s each on 4 vCPUs, summing to 26 s.", "Its runs, timed or not, include those on the perfect crystal, and the semilocal search for the defect's structures."]}}